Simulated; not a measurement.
{"material": "amorphous C₇₀Si₂₃H₇ at 2.629 g/cm³", "family": "covalent amorphous films", "design": {"base": "C", "second": "H", "second_percent": 7, "third": "Si", "third_percent": 23, "fourth": null, "fourth_percent": 0, "packing": 94}, "nominal_atomic_percent": {"C": 70.0, "H": 7.0, "Si": 23.0}, "method": "One cell of this glass, which learned potentials quenched from the melt and DFT then relaxed. One cell's values scatter about the glass's. Springs hindered gas molecules from forming while it was hot, and where there is Si they also hinder any O from bonding to C or H. The density is an input. So fast a quench leaves far more dangling bonds than a real film has, and the composition may really crystallise or unmix. VASP then calculated the cells in r²SCAN+rVV10 at one k-point, without spin. A learned potential proposes how the ions follow a strain or a field, and directions in which it slides are pinned. That can leave one cell's modulus a fifth too high. The moduli are Voigt's averages, an upper bound. Neighbours are counted within 0.4 Å of the sum of their covalent radii but not across four-membered rings, and their means are over the atoms other than hydrogen. The mean bond length averages each kind of bond's median, and leaves out bonds to hydrogen. The formation energy is from the elements' crystals and molecules, with no correction. The electrons' responses are plain r²SCAN's. The spectrum is of independent electrons on a finer mesh, with the empty bands raised by HSE06's shift. The index is at 633 nm, from ε∞ in a finite field, with that spectrum's dispersion.", "check_against_measurements": {"summary": "Against measurements on deposited films, at their measured densities, this method's mean error, and its root-mean-square error in a change, were: Young's modulus 15% high and 31% (9 cases, and 4 with no value); index 31% high and 76% (10 cases, and 7 with no value); dielectric constant κ 4% low and 23% (13 cases, and 1 with no value). Over amorphous materials of all sorts, they were 1% high and 2% for 50 bond lengths, and 1% high and 13% for 53 coordination numbers. The index did no better than predicting no change. No formation energy or thermal conductivity was compared.", "properties": {"Young's modulus": {"bar": "missed, with an error in a change of 31%, against a bar of 22% and 143% for predicting no change", "least_change_taken_as_resolved": "37%"}, "dielectric constant κ": {"bar": "missed, with an error in a change of 23%, against a bar of 15% and 40% for predicting no change", "least_change_taken_as_resolved": "27%"}, "mean bond length": {"bar": "missed, with an error in a change of 2.7% among films, against a bar of 2% and 22% for predicting no change", "least_change_taken_as_resolved": "4%"}, "mean coordination number": {"bar": "missed, with an error in a change of 13% (15% among films), against a bar of 10% and 69% for predicting no change", "least_change_taken_as_resolved": "17%"}}, "failed": {"refractive index": "an error in a change of 76%, against a bar of 3.5% and 18% for predicting no change"}}, "atoms_in_the_cell": {"C": 73, "H": 8, "Si": 24}, "density_g_per_cm3": 2.629, "youngs_modulus_gpa": 209.92, "mean_coordination": 3.567, "mean_bond_length_angstrom": 1.732, "formation_energy_ev_per_atom": 0.471, "pressure_gpa": 5.81, "bulk_modulus_gpa": 172.901, "shear_modulus_gpa": 80.885, "hse06_gap_between_levels_at_gamma_ev": 0.686, "failures": ["It gave no response to a field. Its gap in r²SCAN is under 0.25 eV, which is too narrow for a finite field."], "structure_from_the_learned_potential": {"cubic_cell_side_angstrom": 9.949, "positions_angstrom": {"C": [[4.629, 7.142, 4.679], [1.764, 0.534, 5.224], [3.685, 6.9, 1.184], [7.924, 7.876, 7.023], [6.55, 5.361, 4.217], [5.028, 1.495, 5.137], [3.908, 3.71, 4.766], [8.838, 3.002, 8.187], [9.221, 1.88, 7.302], [2.385, 3.53, 2.184], [2.314, 0.116, 4.007], [3.762, 6.726, 3.588], [3.746, 3.317, 1.873], [0.059, 3.537, 5.701], [5.662, 8.991, 2.6], [8.742, 8.366, 3.416], [6.223, 4.558, 5.49], [1.498, 7.521, 0.338], [8.253, 8.025, 4.728], [7.064, 4.11, 6.482], [0.257, 0.915, 5.333], [5.563, 7.084, 7.185], [8.894, 8.418, 6.005], [6.023, 6.853, 4.135], [4.246, 2.37, 4.172], [2.621, 0.773, 6.403], [1.791, 3.615, 3.457], [5.813, 7.434, 2.717], [8.368, 5.952, 9.592], [9.022, 0.474, 7.395], [0.261, 0.633, 2.763], [4.186, 0.703, 6.245], [9.357, 9.824, 6.202], [5.132, 8.598, 7.378], [7.454, 5.042, 3.203], [4.288, 9.534, 2.698], [5.908, 2.398, 2.247], [6.249, 1.667, 9.091], [9.671, 1.318, 3.941], [9.943, 2.15, 6.166], [6.794, 1.365, 2.345], [7.206, 0.689, 9.662], [8.235, 5.276, 0.836], [8.183, 9.361, 2.596], [2.56, 3.954, 4.586], [4.413, 6.882, 2.375], [6.839, 9.903, 2.691], [9.729, 9.46, 0.441], [3.609, 9.416, 3.894], [1.614, 0.33, 2.719], [8.001, 8.014, 8.384], [1.635, 6.807, 2.683], [2.328, 0.348, 1.474], [8.361, 3.863, 3.16], [4.587, 0.261, 0.29], [4.143, 7.136, 9.722], [7.453, 5.767, 1.932], [4.642, 2.697, 2.765], [4.734, 4.414, 5.736], [6.843, 7.27, 6.408], [4.282, 8.615, 4.97], [7.42, 7.063, 9.343], [6.768, 6.958, 1.727], [9.2, 0.227, 1.727], [3.688, 0.132, 1.493], [6.874, 7.7, 0.578], [7.036, 7.429, 5.023], [4.523, 9.201, 6.158], [0.354, 8.159, 0.796], [5.402, 4.37, 8.917], [4.976, 1.597, 9.641], [2.401, 6.646, 3.819], [2.277, 6.943, 1.41]], "H": [[3.274, 1.898, 4.065], [6.225, 3.155, 1.521], [8.583, 1.241, 3.98], [7.79, 2.999, 3.499], [5.757, 2.095, 5.68], [4.575, 1.069, 7.197], [5.607, 0.744, 4.611], [6.051, 9.176, 7.546]], "Si": [[6.837, 3.262, 8.217], [4.103, 8.874, 8.947], [1.277, 0.53, 9.849], [1.66, 4.341, 6.138], [2.059, 9.468, 7.904], [8.839, 4.37, 6.832], [2.448, 7.056, 8.763], [1.881, 4.836, 8.778], [4.211, 3.265, 0.015], [4.036, 4.007, 7.571], [0.105, 7.658, 2.479], [0.01, 3.301, 3.911], [2.35, 2.429, 7.407], [8.118, 1.611, 1.092], [5.609, 6.259, 8.878], [6.222, 9.395, 0.751], [0.63, 2.639, 9.025], [2.002, 6.575, 5.666], [9.728, 5.942, 8.257], [4.21, 6.206, 6.2], [1.221, 4.022, 0.88], [8.971, 3.7, 1.381], [0.618, 7.791, 6.975], [8.53, 9.623, 8.938]]}}, "structure_relaxed_by_dft": {"cubic_cell_side_angstrom": 9.949, "positions_angstrom": {"C": [[4.653, 7.152, 4.667], [1.738, 0.539, 5.214], [3.617, 6.918, 1.192], [7.999, 7.849, 7.006], [6.582, 5.381, 4.206], [5.025, 1.497, 5.171], [3.923, 3.723, 4.763], [8.853, 3.011, 8.207], [9.198, 1.888, 7.262], [2.386, 3.455, 2.204], [2.283, 0.1, 4.001], [3.765, 6.705, 3.59], [3.762, 3.298, 1.923], [0.071, 3.548, 5.698], [5.629, 8.953, 2.492], [8.71, 8.371, 3.387], [6.26, 4.572, 5.48], [1.411, 7.483, 0.338], [8.259, 8.014, 4.699], [7.108, 4.112, 6.47], [0.234, 0.912, 5.311], [5.621, 7.124, 7.238], [8.954, 8.393, 5.983], [6.043, 6.874, 4.109], [4.224, 2.352, 4.207], [2.599, 0.783, 6.409], [1.81, 3.575, 3.473], [5.799, 7.407, 2.661], [8.449, 5.897, 9.592], [8.959, 0.49, 7.344], [0.233, 0.659, 2.747], [4.177, 0.699, 6.251], [9.305, 9.829, 6.164], [5.136, 8.612, 7.374], [7.47, 5.043, 3.209], [4.255, 9.516, 2.66], [5.943, 2.442, 2.336], [6.185, 1.687, 9.089], [9.648, 1.323, 3.936], [9.916, 2.158, 6.145], [6.748, 1.355, 2.338], [7.141, 0.683, 9.634], [8.223, 5.202, 0.831], [8.14, 9.392, 2.579], [2.586, 3.975, 4.571], [4.389, 6.857, 2.363], [6.806, 9.88, 2.664], [9.686, 9.501, 0.437], [3.608, 9.421, 3.87], [1.575, 0.293, 2.716], [8.209, 7.989, 8.381], [1.623, 6.768, 2.708], [2.285, 0.32, 1.449], [8.368, 3.854, 3.179], [4.51, 0.283, 0.237], [4.051, 7.191, 9.727], [7.473, 5.747, 1.909], [4.646, 2.709, 2.827], [4.802, 4.421, 5.723], [6.888, 7.299, 6.431], [4.293, 8.62, 4.948], [7.745, 7.106, 9.399], [6.755, 6.9, 1.665], [9.164, 0.271, 1.72], [3.639, 0.116, 1.457], [6.83, 7.576, 0.44], [7.04, 7.482, 5.009], [4.532, 9.199, 6.142], [0.346, 8.209, 0.808], [5.455, 4.396, 8.981], [4.906, 1.627, 9.628], [2.404, 6.619, 3.838], [2.222, 6.906, 1.426]], "H": [[3.253, 1.889, 4.099], [6.335, 3.284, 1.751], [8.559, 1.255, 3.98], [7.8, 3.005, 3.559], [5.739, 2.121, 5.714], [4.558, 1.052, 7.217], [5.629, 0.763, 4.638], [6.032, 9.222, 7.585]], "Si": [[6.858, 3.284, 8.237], [4.018, 8.896, 8.909], [1.246, 0.539, 9.831], [1.68, 4.349, 6.131], [1.999, 9.459, 7.846], [8.861, 4.392, 6.835], [2.346, 7.021, 8.751], [2.12, 4.707, 8.936], [4.184, 3.36, 0.071], [4.13, 4.083, 7.539], [0.132, 7.717, 2.535], [0.026, 3.3, 3.913], [2.403, 2.52, 7.37], [8.031, 1.589, 1.066], [5.443, 6.273, 8.914], [6.147, 9.331, 0.662], [0.632, 2.674, 8.999], [2.051, 6.573, 5.686], [9.869, 5.837, 8.309], [4.278, 6.216, 6.211], [1.22, 3.96, 0.917], [8.947, 3.634, 1.39], [0.628, 7.73, 6.966], [8.504, 9.657, 8.908]]}}, "run_times": ["melt and quenches on learned NEPs in LAMMPS, and an anneal on PET-MAD-S 1.6, 6 runs (102 to 106 atoms): 4,382 to 6,013 s each on 4 vCPUs (AMD EPYC).", "r²SCAN+rVV10 relaxation in VASP, 4 runs (102 to 106 atoms): 335 to 542 s each on 16 vCPUs (AMD EPYC, Intel Xeon).", "r²SCAN response to a field in VASP (102 atoms): 2,210 s on 16 vCPUs (AMD EPYC).", "r²SCAN+rVV10 force constants in VASP (102 atoms): 514 s on 16 vCPUs (AMD EPYC).", "r²SCAN+rVV10 elastic constants in VASP, 4 runs (102 to 106 atoms): 585 to 1,429 s each on 16 vCPUs (AMD EPYC, Intel Xeon).", "HSE06 levels in VASP, 3 runs (102 to 106 atoms): 55 to 143 s each on 16 vCPUs (AMD EPYC, Intel Xeon).", "r²SCAN optical spectrum in VASP, 3 runs (102 to 106 atoms): 212 to 461 s each on 16 vCPUs (AMD EPYC, Intel Xeon).", "r²SCAN response to a field in VASP, with no result, 2 runs: 41 to 50 s each on 16 vCPUs (AMD EPYC)."]}